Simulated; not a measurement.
{"formula": "KSbF4", "space_group": "Pmmn", "property": "spin–orbit splittings at the band edges", "method": {"name": "r²SCAN with spin–orbit coupling", "program": "dft", "known_error": "In our tests on 11 semiconductors with no atom heavier than tellurium, r²SCAN's split-off energies were typically 5% under the measured ones (in Carrier and Wei, arXiv:cond-mat/0403409), while its gaps are usually too narrow, and its spin splittings have had only one test against measurement (Sakano et al., arXiv:1205.3005)."}, "notes": ["The bands, and so the gap, were made self-consistent with spin–orbit coupling, with no atom moved.", "The crystal has an inversion, which with time reversal keeps every level twofold, so no band's spins are split.", "Coordinates of k are in the reciprocal axes of the conventional cell.", "The remaining notes are on the crystal's structure and ground state.", "The gap of a halide in r²SCAN is typically 25 to 35% too narrow, by our tests."], "structure": {"origin_choice": 2, "cell": {"a": 11.538, "b": 16.164, "c": 4.542}, "sites": [["K", "4c", 0, 0, 0], ["K", "4e", 0.25, 0.1332, 0.3908], ["Sb", "4e", 0.25, 0.5958, 0.5718], ["Sb", "4f", 0.4998, 0.25, 0.9452], ["F", "4e", 0.25, 0.5398, 0.9524], ["F", "4f", 0.0787, 0.25, 0.3297], ["F", "8g", 0.0959, 0.651, 0.8104], ["F", "8g", 0.117, 0.1587, 0.8793], ["F", "8g", 0.1319, 0.5082, 0.482]], "relaxed_in": "r²SCAN", "starting_structure": "a measured one from the Crystallography Open Database"}, "values": {"r²SCAN_gap_without_the_coupling_eV": 4.9, "r²SCAN_gap_with_the_coupling_eV": 4.84, "valence_top_at": "near k = (0.42, 0.02, 0)", "conduction_bottom_at": "zone-boundary point k = (0, 0, 0.5)", "valence_spin_splitting_meV": 0, "valence_spin_splitting_coefficient_α_eV_Å": 0, "conduction_spin_splitting_meV": 0, "conduction_spin_splitting_coefficient_α_eV_Å": 0}, "ground_state": {"method": "r²SCAN", "program": "dft", "energy_above_hull_meV_per_atom": 0, "magnetic_order": "none"}, "notes_on_the_results": {"notes": ["Without the coupling, neither edge is a threefold level that lies clear of the other bands, so no split-off energy is given."]}, "run_times": {"this_property": ["r²SCAN+SOC single point with band energies (48 atoms, 12 k-points, with a search for the band edges over many further k-points): 83 s on 16 vCPUs (AMD EPYC)."]}}